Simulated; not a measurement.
{"material": "amorphous Sr₀.₈Al₀.₂O₁.₁ on GaN", "family": "amorphous insulators on GaN and silicon carbide", "design": {"channel": "GaN", "host": "Sr", "guest": "Al", "share": 0.2, "nitrogen": 0}, "what": "one cell of amorphous Sr₀.₈Al₀.₂O₁.₁", "formula": "Al10Sr40O55", "method": "Quenched from the melt with the learned potential PET-MAD, which also gave the vibrations, and relaxed with its cell in r²SCAN (our DFT code). The gap with vibrations is from one snapshot, so its difference from the gap at rest is noisy. A gap is at Γ. It passes over one filled level for every 20 anions, and up to as many empty ones that are spread over fewer than ten atoms. Our DFT code is version 0.2.0, and VASP is version 6.6.1, in our patched build r10. PET-MAD gives forces in two ways, as the gradient of its energy and by a quicker direct prediction, which needn't agree with it. This cell was quenched with the gradient, and the glasses in the method's own check against measurements with the direct forces. The optical permittivity is from r²SCAN in VASP.", "check_against_measurements": {"summary": "Barriers for holes were compared with 18 photoemission values from three groups, mostly of simple oxides on GaN. A change of insulator within one group's values was 0.63 eV off, against 1.03 eV for predicting no change, but among the metal oxides alone it was hardly better than predicting no change. Barriers for electrons failed the same check (1.6 eV off, no better than no change), and oxynitrides, the interface's own dipole and the other properties are unchecked.", "properties": {"barrier for holes": {"bar": "missed, with an error in a change of 0.63 eV, where 0.5 was allowed and predicting no change gives 1.03", "least_change_taken_as_resolved": "0.65 eV"}}, "failed": {"barrier for electrons": "an error in a change of 1.63 eV, against a bar of 0.50 and 1.60 for predicting no change"}}, "known_limit": "Against 12 measured cases on GaN and SiC, ten of this method's conduction edges were within about 0.8 eV, as often high as low. MgO's was about 3 eV too low, and that of an oxide of Al and Ti 1.5 eV too high. So a change in the barrier for electrons between insulators was no better than predicting none.", "caveats": ["By our own rule, a cell is partly crystallised if its cations' strongest Bragg peak is over half a perfect crystal's. Glassy ones have 0.15 to 0.4 of it, and some lie between.", "The hybrid's gaps of these glasses can miss those of real films by about 2 eV either way. Silica's is 9.9 eV against a measured 8.9 (Afanas'ev and Stesmans, 2000), and MgO's barriers on GaN are 2.3 eV for holes and 0.1 for electrons, against a measured 1.2 and 2.8 (Supardan and colleagues, 2019)."], "quench_ps": 13.8, "partly_crystallised": false, "density_g_cm3": 4.148, "optical_permittivity_zz": 3.128, "gap_ev": {"r2scan": 2.963, "hse06": 3.903, "dielectric_dependent_pbe0": 5.224, "dielectric_dependent_pbe0_with_vibrations": 4.924}, "cations": {"Al": {"anions_around": 4.0, "median_bond_angstrom": 1.767}, "Sr": {"anions_around": 5.525, "median_bond_angstrom": 2.54}}, "largest_force_left_ev_angstrom": 0.05, "structure_from_learned_potential": {"lattice_angstrom": [[12.313, 0.0, 0.0], [0.0, 12.313, 0.0], [0.0, 0.0, 12.313]], "sites_fractional": [["O", 0.2876, 0.1865, 0.6754], ["O", 0.3495, 0.8396, 0.3626], ["O", 0.5163, 0.7274, 0.5602], ["Sr", 0.9152, 0.3739, 0.3812], ["O", 0.5373, 0.022, 0.9197], ["O", 0.4477, 0.0303, 0.6304], ["Sr", 0.539, 0.2369, 0.9119], ["Sr", 0.3827, 0.6548, 0.4371], ["Sr", 0.6405, 0.2403, 0.4283], ["O", 0.0292, 0.5247, 0.4396], ["Sr", 0.3719, 0.3868, 0.4361], ["O", 0.1653, 0.2943, 0.0856], ["O", 0.1682, 0.9303, 0.6735], ["Sr", 0.8564, 0.6769, 0.7871], ["Sr", 0.1103, 0.2346, 0.885], ["O", 0.9523, 0.2749, 0.0121], ["Al", 0.3677, 0.1324, 0.5672], ["Sr", 0.0246, 0.6116, 0.2456], ["O", 0.1494, 0.3986, 0.8075], ["O", 0.9393, 0.824, 0.65], ["Al", 0.7024, 0.2176, 0.1704], ["Sr", 0.9421, 0.678, 0.5219], ["Sr", 0.0504, 0.414, 0.6408], ["Sr", 0.817, 0.4315, 0.0919], ["O", 0.4937, 0.4124, 0.8298], ["O", 0.0315, 0.902, 0.1785], ["Sr", 0.1329, 0.7312, 0.711], ["O", 0.6757, 0.6175, 0.688], ["O", 0.5496, 0.9263, 0.2923], ["O", 0.0409, 0.0043, 0.3971], ["Al", 0.989, 0.8946, 0.3171], ["O", 0.4529, 0.2098, 0.4817], ["O", 0.6645, 0.866, 0.6649], ["O", 0.7711, 0.2929, 0.27], ["Sr", 0.2469, 0.4771, 0.17], ["O", 0.3826, 0.8523, 0.1323], ["Al", 0.1684, 0.5504, 0.4683], ["O", 0.1735, 0.6422, 0.102], ["O", 0.5804, 0.1739, 0.2357], ["Al", 0.6527, 0.734, 0.6093], ["O", 0.0123, 0.2007, 0.2274], ["O", 0.8265, 0.9519, 0.9105], ["O", 0.6647, 0.3007, 0.0572], ["Sr", 0.3078, 0.0033, 0.7712], ["Sr", 0.2016, 0.8025, 0.2119], ["Al", 0.5223, 0.5769, 0.2139], ["Al", 0.4483, 0.8319, 0.2571], ["O", 0.6993, 0.7986, 0.0806], ["Sr", 0.9108, 0.8239, 0.0402], ["O", 0.1944, 0.0421, 0.9325], ["Sr", 0.5759, 0.5374, 0.9533], ["O", 0.3888, 0.2214, 0.0492], ["Sr", 0.1866, 0.8809, 0.4823], ["Sr", 0.8686, 0.106, 0.3189], ["O", 0.8524, 0.6659, 0.176], ["O", 0.0107, 0.7528, 0.8885], ["Sr", 0.0774, 0.0639, 0.0927], ["Sr", 0.9947, 0.939, 0.7994], ["O", 0.7776, 0.1042, 0.131], ["O", 0.2428, 0.5481, 0.345], ["Sr", 0.6352, 0.4124, 0.6956], ["Sr", 0.633, 0.9831, 0.1148], ["Sr", 0.7145, 0.776, 0.2947], ["Al", 0.0269, 0.3035, 0.1304], ["O", 0.7333, 0.0967, 0.5287], ["O", 0.6505, 0.5697, 0.1504], ["O", 0.0504, 0.7752, 0.3633], ["O", 0.3204, 0.2925, 0.2593], ["Sr", 0.6242, 0.0583, 0.7063], ["O", 0.4816, 0.4754, 0.5778], ["Al", 0.7413, 0.662, 0.0868], ["Sr", 0.6344, 0.5357, 0.472], ["O", 0.2503, 0.0924, 0.1849], ["Sr", 0.8412, 0.224, 0.6304], ["O", 0.7354, 0.7261, 0.4883], ["O", 0.7733, 0.5962, 0.9645], ["O", 0.8475, 0.9081, 0.3331], ["Sr", 0.4437, 0.629, 0.7235], ["Sr", 0.8193, 0.9178, 0.5368], ["O", 0.2697, 0.6453, 0.8262], ["O", 0.9996, 0.2452, 0.5001], ["Sr", 0.1048, 0.1123, 0.6085], ["O", 0.2765, 0.0733, 0.4723], ["Sr", 0.411, 0.096, 0.3148], ["O", 0.9776, 0.1459, 0.758], ["O", 0.5096, 0.7036, 0.2766], ["O", 0.5131, 0.4811, 0.3206], ["O", 0.6944, 0.2273, 0.7775], ["O", 0.7484, 0.3794, 0.5225], ["Sr", 0.3513, 0.6973, 0.9963], ["Sr", 0.3217, 0.3855, 0.72], ["Sr", 0.5107, 0.908, 0.497], ["Sr", 0.1081, 0.5713, 0.9073], ["O", 0.2018, 0.6777, 0.5303], ["Al", 0.2787, 0.2259, 0.1388], ["Sr", 0.3619, 0.0217, 0.0287], ["O", 0.9894, 0.5832, 0.6956], ["O", 0.5118, 0.7042, 0.8896], ["Sr", 0.6405, 0.8476, 0.8825], ["Sr", 0.1443, 0.1745, 0.3617], ["Sr", 0.4973, 0.3426, 0.1687], ["O", 0.432, 0.5379, 0.1089], ["Sr", 0.8199, 0.1508, 0.9268], ["O", 0.9949, 0.4295, 0.1859], ["O", 0.2205, 0.4438, 0.5506]]}, "structure_after_r2scan": {"lattice_angstrom": [[12.03, 0.23, 0.218], [0.23, 12.664, -0.03], [0.218, -0.03, 12.239]], "sites_fractional": [["O", 0.2977, 0.1988, 0.6852], ["O", 0.3233, 0.8273, 0.3602], ["O", 0.5065, 0.7416, 0.5649], ["Sr", 0.9292, 0.3654, 0.3797], ["O", 0.5113, 0.0192, 0.8879], ["O", 0.4674, 0.0456, 0.629], ["Sr", 0.5348, 0.2321, 0.9092], ["Sr", 0.3769, 0.654, 0.4384], ["Sr", 0.6497, 0.2424, 0.4331], ["O", 0.0206, 0.5227, 0.4381], ["Sr", 0.3707, 0.3934, 0.4387], ["O", 0.1757, 0.2954, 0.0862], ["O", 0.1888, 0.9277, 0.6781], ["Sr", 0.8361, 0.6785, 0.7878], ["Sr", 0.1194, 0.2371, 0.8896], ["O", 0.959, 0.2739, 0.0196], ["Al", 0.382, 0.1463, 0.5736], ["Sr", 0.0157, 0.6076, 0.2454], ["O", 0.1334, 0.4023, 0.8104], ["O", 0.9666, 0.8471, 0.6119], ["Al", 0.7205, 0.22, 0.1675], ["Sr", 0.9397, 0.6775, 0.5252], ["Sr", 0.0412, 0.4194, 0.643], ["Sr", 0.8197, 0.4294, 0.0926], ["O", 0.4939, 0.409, 0.8363], ["O", 0.0292, 0.899, 0.1611], ["Sr", 0.1379, 0.7279, 0.7135], ["O", 0.6713, 0.6138, 0.6722], ["O", 0.5233, 0.9273, 0.2922], ["O", 0.0252, 0.9964, 0.3729], ["Al", 0.9679, 0.8931, 0.2942], ["O", 0.4583, 0.2243, 0.4822], ["O", 0.686, 0.8492, 0.678], ["O", 0.7743, 0.3053, 0.265], ["Sr", 0.2442, 0.4726, 0.1686], ["O", 0.3665, 0.8397, 0.1283], ["Al", 0.1602, 0.5503, 0.4661], ["O", 0.1644, 0.6339, 0.0964], ["O", 0.6042, 0.1682, 0.2423], ["Al", 0.6484, 0.7368, 0.6041], ["O", 0.0191, 0.2156, 0.2416], ["O", 0.8143, 0.9582, 0.9062], ["O", 0.6741, 0.294, 0.0528], ["Sr", 0.3281, 0.013, 0.7812], ["Sr", 0.1889, 0.7888, 0.2124], ["Al", 0.5193, 0.5777, 0.2146], ["Al", 0.4309, 0.8293, 0.2546], ["O", 0.698, 0.7952, 0.0751], ["Sr", 0.9075, 0.8276, 0.0308], ["O", 0.2066, 0.0569, 0.9435], ["Sr", 0.5762, 0.5318, 0.9555], ["O", 0.4082, 0.2126, 0.0658], ["Sr", 0.1393, 0.8703, 0.4898], ["Sr", 0.8708, 0.1135, 0.3286], ["O", 0.8522, 0.667, 0.1672], ["O", 0.0013, 0.7584, 0.8727], ["Sr", 0.0774, 0.0691, 0.1018], ["Sr", 0.9883, 0.9375, 0.7842], ["O", 0.8078, 0.1113, 0.1323], ["O", 0.2429, 0.547, 0.3444], ["Sr", 0.6352, 0.4034, 0.6966], ["Sr", 0.6784, 0.9797, 0.1603], ["Sr", 0.7048, 0.7604, 0.2929], ["Al", 0.0341, 0.3058, 0.1348], ["O", 0.7587, 0.0989, 0.5166], ["O", 0.6519, 0.5725, 0.1478], ["O", 0.0153, 0.775, 0.3526], ["O", 0.3261, 0.2961, 0.2642], ["Sr", 0.6387, 0.0447, 0.7129], ["O", 0.4824, 0.4788, 0.582], ["Al", 0.7423, 0.6604, 0.0786], ["Sr", 0.6439, 0.5303, 0.4764], ["O", 0.2547, 0.0992, 0.1953], ["Sr", 0.8515, 0.216, 0.6316], ["O", 0.7354, 0.7241, 0.4815], ["O", 0.7772, 0.5892, 0.958], ["O", 0.8208, 0.9178, 0.2997], ["Sr", 0.4541, 0.6282, 0.7228], ["Sr", 0.8135, 0.9134, 0.5166], ["O", 0.2688, 0.6229, 0.8201], ["O", 0.0177, 0.241, 0.5103], ["Sr", 0.127, 0.1182, 0.628], ["O", 0.2951, 0.0759, 0.4828], ["Sr", 0.4254, 0.1108, 0.3157], ["O", 0.9825, 0.1416, 0.7705], ["O", 0.5012, 0.7045, 0.2732], ["O", 0.5161, 0.4879, 0.3244], ["O", 0.6962, 0.22, 0.7742], ["O", 0.7584, 0.3718, 0.5273], ["Sr", 0.3419, 0.6876, 0.993], ["Sr", 0.3162, 0.4077, 0.7285], ["Sr", 0.4402, 0.9113, 0.4992], ["Sr", 0.091, 0.5698, 0.9062], ["O", 0.1775, 0.6783, 0.522], ["Al", 0.2863, 0.2263, 0.1466], ["Sr", 0.3702, 0.0164, 0.0424], ["O", 0.9841, 0.5914, 0.699], ["O", 0.5143, 0.6977, 0.892], ["Sr", 0.6258, 0.8528, 0.8942], ["Sr", 0.1482, 0.1542, 0.368], ["Sr", 0.5082, 0.3423, 0.1759], ["O", 0.4323, 0.5335, 0.1114], ["Sr", 0.8281, 0.1549, 0.9254], ["O", 0.9984, 0.4318, 0.1846], ["O", 0.2156, 0.4548, 0.5558]]}, "run_times": ["r²SCAN and HSE06 on the channel's crystal in our DFT code (4 atoms): 11 s on 16 vCPUs (Intel Xeon).", "melt and quench of the insulator on the channel with PET-MAD, 10 runs (282 atoms): 695 to 1,873 s each on 16 vCPUs (AMD EPYC, Intel Xeon).", "r²SCAN relaxation of the stack in our DFT code, 10 runs (372 atoms): 544 to 1,100 s each on 16 vCPUs (AMD EPYC, Intel Xeon).", "melt, quench and vibrations of the glass with PET-MAD, on its energy's gradient, 6 runs (105 atoms): 1,636 to 2,085 s each on 4 vCPUs (Intel Xeon).", "r²SCAN relaxation of the glass in our DFT code, 6 runs (105 atoms): 107 to 632 s each on 16 vCPUs (AMD EPYC, Intel Xeon).", "levels of the glass in our DFT code, once with HSE06 and twice with dielectric-dependent PBE0, 6 runs (105 atoms): 233 to 702 s each on 16 vCPUs (AMD EPYC, Intel Xeon)."]}